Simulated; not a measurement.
{"formula": "SrAg2TiS4", "space_group": "I222", "property": "electronic permittivity and Born charges", "method": {"name": "HSE06 perturbation theory, with the ions held, on the structure from r²SCAN", "program": "dft", "known_error": "In our tests of HSE06 on 19 crystals without moments, the electronic permittivity was typically 2% from the measured one, and at worst 35% too low."}, "notes": ["The indices and the reflectance, at normal incidence, hold well below the gap and above the vibrations, and the polarisability is by Clausius and Mossotti's relation. A single permittivity is a mean over directions, and the single index and the reflectance follow from the mean electronic permittivity. The principal indices are listed lowest first, and the birefringence is their spread.", "Tensors have x along a and y in the plane of a and b, and a Born tensor is that of the atom at its site's listed position, with a row for each direction of the field.", "The structure's stability wasn't tested in HSE06.", "The remaining notes are on the crystal's structure and ground state.", "r²SCAN puts Cu's and Ag's filled d levels too high, so such a compound's gap is typically 0.6 to 1.1 eV too narrow, and can close."], "caution": "Some of these results are doubtful; see the notes after them.", "values": {"electronic_permittivity": 6.67, "refractive_index": 2.58, "principal_refractive_indices": [2.544, 2.584, 2.617], "birefringence": 0.073, "reflectance_below_the_gap": 0.195, "electronic_polarisability_Å3_per_formula_unit": 28.6, "electronic_permittivity_tensor": [[6.85, 0, 0], [0, 6.68, 0], [0, 0, 6.47]], "born_charges_e": [{"site": "Ag", "mean": 1.07, "tensor": [[1.18, 0.08, 0], [0.18, 1.31, 0], [0, 0, 0.72]]}, {"site": "Sr", "mean": 2.73, "tensor": [[2.37, 0, 0], [0, 2.79, 0], [0, 0, 3.03]]}, {"site": "Ti", "mean": 3.83, "tensor": [[3.73, 0, 0], [0, 3.34, 0], [0, 0, 4.42]]}, {"site": "S", "mean": -2.18, "tensor": [[-2.12, 0.92, -0.57], [0.78, -2.19, 0.84], [-0.69, 0.93, -2.22]]}]}, "structure": {"cell": {"a": 6.631, "b": 7.078, "c": 7.799}, "sites": [["Ag", "4i", 0, 0, 0.3118], ["Sr", "2b", 0.5, 0, 0], ["Ti", "2d", 0, 0.5, 0], ["S", "8k", 0.1899, 0.3065, 0.1687]], "relaxed_in": "r²SCAN", "starting_structure": "a calculated one from the Alexandria database"}, "ground_state": {"method": "r²SCAN", "program": "dft", "energy_above_hull_meV_per_atom": 17, "magnetic_order": "none"}, "notes_on_the_results": {"notes": ["Those differ slightly, which adds to the error of any difference between the runs, and can by itself fail a check.", "The field's first k-mesh was too coarse, so HSE06's response is from a finer one.", "Where the gap without exact exchange is narrow or closed, as it is here, HSE06's electronic permittivity can be far off."]}, "run_times": {"this_property": ["HSE06 single point (8 atoms, 45 k-points): 20 s on 16 vCPUs (AMD EPYC).", "HSE06 DFPT permittivity and Born charges with their ground state (8 atoms, 45 k-points): 10 min on 16 vCPUs (AMD EPYC).", "HSE06 DFPT permittivity and Born charges with their ground state (8 atoms, 192 k-points, further k-points of its own for the field's response): 2.5 min on 32 vCPUs (AMD EPYC).", "Together these used 4.2 vCPU-hours."]}}